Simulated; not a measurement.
{"formula": "TaNi6Al", "space_group": "P6_3/mmc", "property": "plasma frequency and Fermi velocity", "method": {"name": "r²SCAN", "program": "The DFT code and BoltzTraP2 26.3.1", "known_error": "In our tests on 28 metals, its plasma frequencies missed the measured ones by 13% in the median and were mostly too high, most of all in the magnets Fe and FeSn, at 1.7 and 2.6 times the measured."}, "notes": ["BoltzTraP2 interpolated the bands from 222 irreducible k-points. The sums over the Fermi surface are at 300 K, without spin–orbit coupling. The plasma frequency is Drude's, unscreened. All electrons are taken to have one mean free path λ, which isn't calculated. Correlations that make electrons heavier are left out."], "values": {"plasma_frequency_eV": 2.04, "rms_fermi_velocity_1e5_m_per_s": 3.38, "resistivity_times_mean_free_path_1e-16_ohm_m2": 43.5, "lowest_plasma_frequency_eV": 1.98, "highest_plasma_frequency_eV": 2.16, "resistivity_times_mean_free_path_along_best_axis_1e-16_ohm_m2": 34.1, "resistivity_times_mean_free_path_along_worst_axis_1e-16_ohm_m2": 50.4}, "structure": {"cell": {"a": 5.071, "c": 8.221}, "sites": [["Ta", "2a", 0, 0, 0], ["Ni", "6g", 0.5, 0, 0], ["Ni", "6h", 0.8265, 0.653, 0.25], ["Al", "2c", "1/3", "2/3", 0.25]], "relaxed_in": "r²SCAN", "starting_structure": "a calculated one from the Materials Project"}, "ground_state": {"method": "r²SCAN", "program": "dft", "energy_above_hull_meV_per_atom": 9, "magnetic_order": "none"}, "notes_on_the_results": {"notes": ["The plasma frequency is 1.98 eV in the ab plane and 2.16 along c, with a root mean square of 2.04. On their own k-mesh, these sums have 0.16 states per eV and atom at the Fermi level.", "The resistivity times λ is 50.4 × 10⁻¹⁶ Ω m² in the ab plane and 34.1 along c, with a harmonic mean of 43.5.", "The remaining notes are on the crystal's structure and ground state.", "The crystal lies 9 meV per atom above another structure of this formula, one built by analogy with a form of TaNi₆Ga, in space group P4/mmm."]}, "run_times": {"this_property": ["r²SCAN single point with band energies, 5 runs (16 atoms, 320 k-points): from 15 s to 45 s (both of those: bands at 320 k-points) on 16 vCPUs, summing to 2.1 min.", "BoltzTraP2, band interpolation and Boltzmann transport, 3 runs (16 atoms): from 3 s (13 bands, 48 irreducible k-points) to 3 s (12 bands, 222 irreducible k-points) on 4 vCPUs (AMD EPYC), summing to 9 s.", "Together these used 34 vCPU-minutes."]}}